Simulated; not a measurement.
{"formula": "Ca2HfPt7P3", "space_group": "I-4m2", "property": "plasma frequency and Fermi velocity", "method": {"name": "r²SCAN", "program": "The DFT code and BoltzTraP2 26.3.1", "known_error": "In our tests on 28 metals, its plasma frequencies missed the measured ones by 13% in the median and were mostly too high, most of all in the magnets Fe and FeSn, at 1.7 and 2.6 times the measured."}, "notes": ["BoltzTraP2 interpolated the bands from 106 irreducible k-points. The sums over the Fermi surface are at 300 K, without spin–orbit coupling. The plasma frequency is Drude's, unscreened. All electrons are taken to have one mean free path λ, which isn't calculated. Correlations that make electrons heavier are left out."], "structure": {"cell": {"a": 4.053, "c": 27.217}, "sites": [["Ca", "4e", 0, 0, 0.1679], ["Hf", "2a", 0, 0, 0], ["Pt", "2b", 0, 0, 0.5], ["Pt", "4e", 0, 0, 0.2921], ["Pt", "4f", 0, 0.5, 0.0727], ["Pt", "4f", 0, 0.5, 0.5738], ["P", "2c", 0, 0.5, 0.25], ["P", "4e", 0, 0, 0.3763]], "relaxed_in": "r²SCAN", "starting_structure": "a calculated one, made by putting other elements into a structure from the Materials Project or the Crystallography Open Database and relaxing it with the learned potential PET-OMat"}, "values": {"plasma_frequency_eV": 2.87, "rms_fermi_velocity_1e5_m_per_s": 3.99, "resistivity_times_mean_free_path_1e-16_ohm_m2": 26.4, "lowest_plasma_frequency_eV": 2.09, "highest_plasma_frequency_eV": 3.19, "resistivity_times_mean_free_path_along_best_axis_1e-16_ohm_m2": 21.8, "resistivity_times_mean_free_path_along_worst_axis_1e-16_ohm_m2": 45.3}, "ground_state": {"method": "r²SCAN", "program": "dft", "energy_above_hull_meV_per_atom": 0, "magnetic_order": "none"}, "notes_on_the_results": {"notes": ["The plasma frequency is 3.19 eV in the ab plane and 2.09 along c, with a root mean square of 2.87. On their own k-mesh, these sums have 0.34 states per eV and atom at the Fermi level.", "The resistivity times λ is 21.8 × 10⁻¹⁶ Ω m² in the ab plane and 45.3 along c, with a harmonic mean of 26.4."]}, "run_times": {"this_property": ["r²SCAN single point with band energies (13 atoms, 200 k-points, bands at 45 k-points): 33 s on 4 vCPUs (AMD EPYC).", "r²SCAN single point with band energies, 2 runs (13 atoms, 200 k-points): 21 s (bands at 106 k-points) and 42 s (bands at 320 k-points) on 16 vCPUs.", "BoltzTraP2, band interpolation and Boltzmann transport, 2 runs (13 atoms, 8 bands): 5 s (45 irreducible k-points) and 5 s (106 irreducible k-points) on 4 vCPUs (AMD EPYC).", "Together these used 20 vCPU-minutes."]}}